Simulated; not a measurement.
{"formula": "Cs6ZnBr8", "space_group": "R-3", "property": "band gap", "method": {"name": "HSE06, without phonons or spin–orbit coupling, but for the values that name the coupling", "program": "dft"}, "notes": ["The change that spin–orbit coupling makes to the gap is from HSE06 made self-consistent with it.", "Coordinates of k are in the reciprocal axes of the conventional cell."], "values": {"band_gap_eV": 4.78, "gap_type": "indirect", "valence_top_at": "zone-boundary point k = (0, 0, 1.5)", "conduction_bottom_at": "Γ", "least_direct_gap_eV": 4.82, "least_direct_gap_at": "Γ", "band_gap_with_spin_orbit_eV": 4.58, "least_direct_gap_with_spin_orbit_eV": 4.63}, "structure": {"cell": {"a": 10.145, "c": 20.173}, "sites": [["Cs", "18f", 0.0238, 0.4143, 0.9155], ["Zn", "3a", 0, 0, 0], ["Br", "6c", 0, 0, 0.3514], ["Br", "18f", 0.0097, 0.2218, 0.0754]], "relaxed_in": "r²SCAN+rVV10", "starting_structure": "a guess, made by putting other elements into a known structure and scaling its cell"}, "ground_state": {"method": "r²SCAN+rVV10", "program": "dft", "energy_above_hull_meV_per_atom": 91, "band_gap_eV": 4.07, "magnetic_order": "none"}, "notes_on_the_results": {"on_the_method": {"known_error": "In our tests on ten ionic halides to which it gave 4 to 6 eV, HSE06 was 1.1 to 2.6 eV narrower than the measured band gap."}}, "run_times": {"this_property": ["HSE06 single point with band energies, 2 runs (15 atoms): 12 s (9 k-points, bands at 4 k-points) and 23 s (16 k-points, bands at 3 k-points) on 16 vCPUs.", "r²SCAN+SOC single point with band energies (15 atoms, 16 k-points, with a search for the band edges over many further k-points): 18 s on 16 vCPUs (Intel Xeon).", "HSE06+SOC single point with band energies (15 atoms, 9 k-points, bands at 1 k-point): 1.7 min on 32 vCPUs (Intel Xeon).", "r²SCAN single point, 2 runs (15 atoms): 14 s (3×3×3 k-mesh) and 21 s (81 k-points) on 4 vCPUs (Intel Xeon).", "r²SCAN single point with band energies (15 atoms, 3×3×3 k-mesh, bands at 29 k-points): 10 s on 16 vCPUs (Intel Xeon).", "r²SCAN single point with band energies (15 atoms, 3×3×3 k-mesh, bands at 10 k-points): 29 s on 4 vCPUs (Intel Xeon).", "Together these used 76 vCPU-minutes."]}}